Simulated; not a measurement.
{"fragment": "N(CH3)2", "formula": "C2H6N", "face": "CoSi₂(110)", "about": "Part of a network of reactions for the thermal atomic layer deposition of CoSi2 on itself. The slab was cut from the crystal at rev-vdW-DF2's lattice (a = 5.349 Å), and is 7.6 Å thick, with its lowest 60% of atoms held and Co and Si outermost. In rev-vdW-DF2 its surface energy is 16% above that of the lowest face that was tried, (111), at chemical potentials midway between those of the film's equilibria with its two neighbouring solids. In rev-vdW-DF2's tests of this slab with Cl, CO and an adatom, a finer k-mesh than the energies' moved an energy of adsorption by up to 0.03 eV (1.8%), a wider cell (where the site was the same) by 0.02 eV (1.3%), and more held layers by 0.03 eV (1.8%), where the percentages are of those energies' mean size.", "method": "Plane-wave PAW DFT. rev-vdW-DF2 made the structures and vibrations, from starts that learned potentials proposed, and r²SCAN+rVV10, optB88-vdW and RPBE are single points on those structures. optB88-vdW is close kin to rev-vdW-DF2, so their agreement shows little, and RPBE has no dispersion, so it binds large fragments too weakly. A star marks what is adsorbed. Each fragment is alone in its cell on a clean face, where a film that grows is crowded and rough. Energies are electronic, with no zero-point energy unless they say so. The slab is Co30Si60, with its lowest 54 atoms held, in a cell of 1.21 nm² by 25 Å, with a dipole correction. Its k-mesh is 2×2 shifted for structures and 3×3 shifted for energies, which are extrapolated from a Gaussian smearing of 0.2 eV. Each energy had a search for lower electronic states. rev-vdW-DF2's also tested for a magnet, and the other methods have spin only where it found one. Free molecules and solids were relaxed in rev-vdW-DF2 too, in cells and meshes of their own, and each method has one cutoff for them and the slab. Atoms count as bonded within 1.22 times the sum of their covalent radii plus 0.1 Å, and hollows of different stacking aren't told apart. Wavenumbers are with the slab held still, so by the reduced mass the stretch of a bond to one of its atoms is too low, by up to about half where that atom is much the lighter.", "search": "The learned potential PET-MAD relaxed 112 starts, which were made by docking it at random sites. It then tried 64 changes to the lowest. Another learned potential relaxed 144 more starts. DFT relaxed 2 of the proposed structures.", "known_errors": ["Against 9 binding energies of H, O and small molecules on Ru, Rh and Ir, derived from measurements, the mean absolute error was 0.33 eV (29% of the mean size) in rev-vdW-DF2, 0.49 (43%) in r²SCAN+rVV10, 0.33 (29%) in optB88-vdW and 0.29 (25%) in RPBE. In rev-vdW-DF2, all of them were too strong. RPBE's error is mostly that of NH₃ and two alkanes, which it binds too weakly or not at all. In rev-vdW-DF2, 7 differences between them of over 0.2 eV (0.61 on average) were 25% off, and 100% had the right sign. So rev-vdW-DF2 missed our pass mark (0.2 eV and 25%, with differences under 50% off and 85% right in sign). Trends between faces are barely tested. No measured case had a halogen, a precursor or a large ligand, or was on Mo or a compound.", "A random 75 early fragments were searched again, about three times as hard and from another seed. In rev-vdW-DF2 that found a state over 0.1 eV lower (3% of a mean formation energy) in 6 of them, by at most 0.8 eV. The larger ones among them had had about 50 to 65 starts on PET-MAD, where later ones have 112."], "first_starts_that_became_something_else_on_PET-MAD": {"CH3NCH2* + H*": 11}, "formation_energy_eV": {"reaction": "2 CH4(g) + NH3(g) → N(CH3)2* + 2.5 H2(g)", "rev-vdW-DF2": 0.66, "r²SCAN+rVV10": 0.74, "optB88-vdW": 0.61, "RPBE": 1.93, "range": "1.32 eV, 134% of their mean size (0.13 eV without RPBE)", "signs": "agree"}, "in_rev-vdW-DF2": {"bonded": "N to 2 Si", "bonds_to_the_slab_Å": {"N5–Si(s)": [1.97, 1.97]}, "own_bonds_Å": {"C1–H2": 1.1, "C1–H3": 1.09, "C1–H4": 1.1, "C1–N5": 1.48, "N5–C6": 1.48, "C6–H7": 1.09, "C6–H8": 1.1, "C6–H9": 1.1}, "bader_charge_e": -0.77, "bader_charges_e": {"C1": 0.28, "H2": 0.02, "H3": 0.03, "H4": 0.02, "N5": -1.47, "C6": 0.28, "H7": 0.03, "H8": 0.02, "H9": 0.02}, "work_function_eV": {"clean": 5.09, "with_it": 4.42}, "largest_move_of_a_slab_atom_Å": 0.13, "wavenumbers_cm-1": "117 138 177 191 233 254 264 427 474 869 998 1064 1092 1132 1191 1377 1402 1404 1417 1425 1435 2921 2924 2992 2993 3033 3038", "poses_and_their_eV_above_it_on_the_structures_mesh": [["N to 2 Si", 0.0], ["N to 1 Co and 1 Si", 0.29]], "structure_Å": "C1 0.00 0.00 2.26; H2 0.85 0.29 2.89; H3 -0.31 0.86 1.66; H4 -0.84 -0.31 2.90; N5 0.40 -1.13 1.38; C6 0.80 -2.26 2.26; H7 1.10 -3.12 1.66; H8 -0.06 -2.55 2.89; H9 1.64 -1.95 2.89; Si(s) -0.92 -1.59 0.00; Si(s) 1.71 -0.67 0.00"}, "run_times": ["a search for a fragment's poses with the learned potential PET-MAD (99 atoms): 474 s on 16 vCPUs (Intel Xeon).", "relaxations with a learned potential, and not DFT (99 atoms): 24 s on one shared H100.", "rev-vdW-DF2 relaxation of a slab, 3 runs (90 to 99 atoms): 25 to 220 s each on 16 vCPUs (AMD EPYC, Intel Xeon).", "rev-vdW-DF2 single point on a slab, with a search for lower electronic states, 3 runs (90 to 99 atoms): 59 to 470 s each on 16 vCPUs (AMD EPYC, Intel Xeon).", "r²SCAN+rVV10 single point on a slab, with a search for lower electronic states, 2 runs (90 to 99 atoms): 132 to 353 s each on 16 vCPUs (AMD EPYC, Intel Xeon).", "optB88-vdW single point on a slab, with a search for lower electronic states, 2 runs (90 to 99 atoms): 61 to 154 s each on 16 vCPUs (AMD EPYC, Intel Xeon).", "RPBE single point on a slab, with a search for lower electronic states, 2 runs (90 to 99 atoms): 38 to 60 s each on 16 vCPUs (AMD EPYC, Intel Xeon).", "rev-vdW-DF2 force constants of an adsorbate by finite differences in the DFT code, 2 runs (99 atoms): 438 to 1,067 s each on 16 vCPUs (AMD EPYC, Intel Xeon)."]}